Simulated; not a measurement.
{"formula": "LaTe", "space_group": "Fm-3m", "property": "relaxed structure and ground state", "method": {"name": "PBEsol", "program": "dft", "in_general": "The crystal is relaxed with density functional theory in a plane-wave PAW code, using PBEsol, a GGA functional, with spin. DFT starts from a learned potential's guess (PET-MAD or PET-OMat) where that lies near the starting structure, and from the starting structure too where the guess goes far. A few collinear magnetic orders are tried wherever a moment survives, and the relaxation keeps the starting symmetry unless such an order lowers it. All this is at 0 K, for perfectly ordered crystals, without zero-point energy, spin–orbit coupling, a Hubbard U or long-range dispersion forces."}, "structure": {"cell": {"a": 6.39}, "sites": [["La", "4a", 0, 0, 0], ["Te", "4b", 0.5, 0.5, 0.5]], "relaxed_in": "PBEsol", "starting_structure": "a measured one from the Crystallography Open Database", "before_relaxation": {"space_group": "Fm-3m", "cell": {"a": 6.436}, "sites": [["La", "4a", 0, 0, 0], ["Te", "4b", 0.5, 0.5, 0.5]]}}, "values": {"volume_Å3_per_atom": 32.62, "density_g_per_cm3": 6.78, "formation_energy_eV_per_atom": -1.602, "band_gap_eV": 0.0, "magnetic_order": "none"}, "measured": ["Measured at an unlisted temperature: a = 6.436 Å (Ramsey et al., Inorganic Chemistry 4, 1154, 1965; COD 4344351). The relaxed volume is 2.1% smaller."], "notes_on_the_results": {"notes": ["Relaxed LaTe: space group Fm-3m, 2 atoms in the primitive cell, 32.62 Å³ per atom, 6.78 g/cm³", "Neighbours: La has 6 Te at 3.20 Å [LaTe₆ octahedron]. Te has 6 La at 3.20 Å.", "Formation energy: −1.602 eV per atom, from double hcp La (space group P6_3/mmc) and trigonal Te (space group P3_121).", "Magnetism: no moments. No lower state came from starting with parallel spins. The first, coarse run had moments, which died in the relaxation.", "Band gap (PBEsol): none, so it is a metal. The density of states at the Fermi level, averaged over about 0.1 eV, is 0.72 per eV per atom."]}, "run_times": {"this_calculation": ["PBEsol single point, 4 runs (2 atoms): from 3 s (5×5×5 k-mesh, spin-polarised) to 5 s (1,024 k-points, spin-polarised, light settings) on 4 vCPUs (Intel Xeon), summing to 17 s.", "PBEsol relaxation, 3 runs (2 atoms): from 7 s to 9 s (both of those: 11×11×11 k-mesh, spin-polarised, 4 steps) on 4 vCPUs (Intel Xeon), summing to 23 s.", "PBEsol single point with band energies (2 atoms, 9×9×9 k-mesh, bands at 132 k-points): 4 s on 4 vCPUs (Intel Xeon).", "Together these used 2.9 vCPU-minutes."]}}